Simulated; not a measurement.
{"formula": "Ca3MgCu3", "space_group": "P2_1/m", "property": "electric field gradients and quadrupole couplings", "method": {"name": "r²SCAN", "program": "dft", "known_error": "In our tests on 74 crystals, 83 quadrupole couplings of various elements lay typically 10% from the measured ones, and within 25% four times in five, though small ones can be far off."}, "notes": ["The gradients are for atoms at rest. Vzz is the tensor's principal value of largest size. A coupling is the size of eQVzz/h, for the isotope's tabulated quadrupole moment Q (Stone, IAEA, INDC(NDS)-0833, 2021). A site's number counts its element's sites in the structure's order."], "caution": "Some of these results are doubtful; see the notes after them.", "values": {"sites": {"Ca1": {"Vzz_1e21_V_per_m2": 2.79, "asymmetry": 0.81, "isotope": "43Ca", "quadrupole_coupling_size_MHz": 2.76, "highest_NQR_line_MHz": 0.549}, "Ca2": {"Vzz_1e21_V_per_m2": -0.93, "asymmetry": 0.25, "isotope": "43Ca", "quadrupole_coupling_size_MHz": 0.914, "highest_NQR_line_MHz": 0.195}, "Ca3": {"Vzz_1e21_V_per_m2": 1.85, "asymmetry": 0.91, "isotope": "43Ca", "quadrupole_coupling_size_MHz": 1.83, "highest_NQR_line_MHz": 0.357}, "Mg": {"Vzz_1e21_V_per_m2": -1.12, "asymmetry": 0.07, "isotope": "25Mg", "quadrupole_coupling_size_MHz": 5.39, "highest_NQR_line_MHz": 1.61}, "Cu1": {"Vzz_1e21_V_per_m2": 3.62, "asymmetry": 0.66, "Vzz_axis": "at 89° to its shortest bond (to Cu)", "isotope": "63Cu", "quadrupole_coupling_size_MHz": 19.2, "highest_NQR_line_MHz": 10.3}, "Cu2": {"Vzz_1e21_V_per_m2": 3.52, "asymmetry": 0.32, "Vzz_axis": "at 85° to its shortest bond (to Cu)", "isotope": "63Cu", "quadrupole_coupling_size_MHz": 18.7, "highest_NQR_line_MHz": 9.51}, "Cu3": {"Vzz_1e21_V_per_m2": 3.37, "asymmetry": 0.63, "Vzz_axis": "at 77° to its shortest bond (to Cu)", "isotope": "63Cu", "quadrupole_coupling_size_MHz": 17.9, "highest_NQR_line_MHz": 9.53}}}, "structure": {"cell": {"a": 8.889, "b": 4.202, "c": 10.052, "beta": 111.41}, "sites": [["Ca", "2e", 0.0331, 0.25, 0.2633], ["Ca", "2e", 0.6756, 0.25, 0.4166], ["Ca", "2e", 0.6901, 0.25, 0.8726], ["Mg", "2e", 0.2759, 0.25, 0.8362], ["Cu", "2e", 0.051, 0.25, 0.9715], ["Cu", "2e", 0.0543, 0.25, 0.5612], ["Cu", "2e", 0.5278, 0.25, 0.0768]], "relaxed_in": "r²SCAN", "starting_structure": "a calculated one from the Alexandria database"}, "ground_state": {"method": "r²SCAN", "program": "dft", "energy_above_hull_meV_per_atom": 23, "magnetic_order": "none"}, "notes_on_the_results": {"notes": ["By Löwdin's projections, Cu1's d orbitals hold 9.80 electrons, and dxy + dx²−y² − (dxz + dyz)/2 − dz² is 0.00, with z along the axis of Vzz; Cu2's d orbitals hold 9.79 electrons, and dxy + dx²−y² − (dxz + dyz)/2 − dz² is 0.00, with z along the axis of Vzz; Cu3's d orbitals hold 9.82 electrons, and dxy + dx²−y² − (dxz + dyz)/2 − dz² is −0.01, with z along the axis of Vzz. These counts move charge from anions to cations, so they compare only between sites with like neighbours, and to about 0.03 electron. A positive imbalance makes Vzz more positive, but uneven p orbitals, which aren't counted, often outweigh it.", "At Ca1, Ca2, Ca3 and Mg, a coarser mesh of k-points may change the gradient by up to a quarter, or by 0.04 × 10²¹ V/m² where it is small.", "Where the asymmetry is near 1, Vzz's sign and axis say little."]}, "run_times": {"this_property": ["r²SCAN single point with electric field gradients, 2 runs (14 atoms): 22 s (546 k-points) and 27 s (270 k-points) on 16 vCPUs.", "r²SCAN single point (14 atoms, 270 k-points): 42 s on 16 vCPUs (Intel Xeon).", "Together these used 24 vCPU-minutes."]}}